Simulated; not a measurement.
{"formula": "Sc3Co4P4", "space_group": "Immm", "property": "altermagnetism and spin splitting", "method": {"name": "r²SCAN", "program": "dft", "known_error": "Its classing of a given order agreed with a second analysis for all 137 antiferromagnets in our tests, so it is as sure as the calculated order and structure."}, "notes": ["In the calculated order, spins are opposed in all of the Co–Co pairs at 2.55 Å and in none at 2.64 Å. The real crystal's pattern can be another.", "The remaining notes are on the crystal's structure and ground state.", "r²SCAN puts the magnetic metals Cr, Fe and Co too low in energy beside many of their compounds, so one that has been made can seem unstable, most of all where that element is among its competing phases."], "caution": "Some of these results are doubtful; see the notes after them.", "structure": {"cell": {"a": 3.693, "b": 6.39, "c": 12.19}, "sites": [["Sc", "2a", 0, 0, 0], ["Sc", "4j", 0.5, 0, 0.3761], ["Co", "8l", 0, 0.3004, 0.323], ["P", "4h", 0, 0.2067, 0.5], ["P", "4i", 0, 0, 0.2192]], "relaxed_in": "r²SCAN", "starting_structure": "a calculated one from the Open Quantum Materials Database"}, "values": {"is_altermagnet": false, "largest_spin_moment_within_a_sphere_μB": 0.54, "best_other_order_less_best_altermagnet_meV_per_magnetic_atom": -2.6}, "ground_state": {"method": "r²SCAN", "program": "dft", "energy_above_hull_meV_per_atom": 34, "magnetic_order": "antiferromagnetic"}, "notes_on_the_results": {"notes": ["It isn't an altermagnet, since a translation takes one spin's atoms to the other's, which makes the two spins' bands the same at every k-point. Of the orders that were searched, the best altermagnet lies within 4 meV per Co of it, which is too close to rank. That compares the best order of each sort on the structure and k-points of the search's rougher runs, and so leaves out what each gains by relaxing.", "The remaining notes are on the crystal's structure and ground state.", "DFT often gives a metal weak moments that the real one lacks, so this one's may not be real."]}}